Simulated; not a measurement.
{"formula": "Sr4CaO5", "space_group": "I4/m", "property": "point defect", "of": {"defect": "Sr vacancy"}, "method": {"name": "r²SCAN supercell at one k-point, searched from several starting structures in PBEsol, corrected for its size, and set against HSE06's band edges", "program": "VASP 6.6.1, with our DFT code for the band edges and the permittivity, and pydefect 0.10.1 for the correction", "known_error": "This sort of defect wasn't checked systematically, but donors' levels deeper than 0.1 eV were 0.4 eV from measured ones on average, and anion vacancies' 0.6 eV, and localised holes were up to 0.8 eV too deep; formation energies were 0.5 eV off for Schottky and Frenkel pairs, nearly all in halides, and a like calculation of neutral oxygen vacancies was 0.8 eV off."}, "notes": ["Charges from +2 to −2 were calculated, in a supercell of 50 atoms whose images lie 9.5 Å apart. There, at one mean-value k-point, away from Γ, VASP relaxed 36 defect structures with PBEsol, and then, with r²SCAN, the best at each charge that the defect held. A relaxation stops, often at its first step in the second functional, once it is predicted to gain under 4 meV more in the first or 8 meV in the second, and that gain is counted. One that runs out of steps may have up to 50 meV left. The size correction (after Kumagai and Oba) uses a static permittivity of 18 to 23 by axis.", "At a charge of 0 or above, the vacancy's holes can bond the anions around it in many ways. So further starting structures brought those anions together, or moved one towards the empty site. The most promising new structures, if any, were also relaxed in r²SCAN, and count where it finds them clearly lower. A still lower one isn't ruled out.", "The remaining notes are on the crystal's structure and ground state.", "The gap in r²SCAN is typically 20 to 30% too narrow, by our tests."], "caution": "Some of these results are doubtful; see the notes after them.", "values": {"host_band_gap_eV": 4.89, "stable_charges": null, "transition_levels": [{"charges": "0/-1", "above_valence_band_eV": null, "below_conduction_band_eV": null}, {"charges": "-1/-2", "above_valence_band_eV": 1.29, "below_conduction_band_eV": 3.59, "kind": "hole localised at the defect"}], "formation_energy_with_fermi_level_at_valence_band_top_eV": {"+2": 3.19, "0": null, "-1": 4.04, "-2": 5.33}, "formation_energy_with_fermi_level_in_mid_gap_eV": 0.44, "growth_for_these_energies": {"favours_the_defect": "most", "chemical_potentials_from_elements_at_0_K_eV": {"Sr": -4.85}, "in_equilibrium_with": ["the phases into which the crystal would decompose, in its place", "O₂ gas at 1000 K and 1 bar", "solid SrO from the Materials Project"]}, "opposite_growth": {"chemical_potentials_from_elements_at_0_K_eV": {"Sr": 0.0}, "in_equilibrium_with": ["the phases into which the crystal would decompose, in its place", "elemental Sr"], "adds_to_formation_energy_eV": 4.85}, "unpaired_electrons": {"-1": 1, "-2": 0}, "capture_of_a_carrier": {"charge_before": -1, "captures": "electron", "zero_phonon_line_eV": 3.59, "relaxation_energy_eV": 0.9, "mean_phonon_energy_meV": 41, "huang_rhys_factor": 22.2, "classical_barrier_to_nonradiative_capture_eV": 2.0, "emission_peak_if_radiative_eV": 2.69, "emission_width_at_300_K_eV": 0.56}}, "structure": {"cell": {"a": 8.044, "c": 5.101}, "sites": [["Sr", "8h", 0.2021, 0.3995, 0], ["Ca", "2a", 0, 0, 0], ["O", "2b", 0, 0, 0.5], ["O", "8h", 0.0952, 0.7102, 0]], "relaxed_in": "r²SCAN", "starting_structure": "a calculated one from the Alexandria database"}, "ground_state": {"method": "r²SCAN", "program": "our DFT code", "energy_above_hull_meV_per_atom": 20, "magnetic_order": "none"}, "notes_on_the_results": {"notes": ["Aligned by the mean electrostatic potential, HSE06's valence-band top lies 0.74 eV below r²SCAN's, and its conduction-band bottom 0.32 eV above r²SCAN's, whose gap is 3.83 eV with the supercell's settings. Unless it is said below, a deep level stays put while those edges move, so its depth changes by that edge's shift.", "At the level (−1/−2) the hole is localised on a single O (one with 2 Ca and 3 Sr neighbours). Its energy is taken from the orbital that it empties, in the distorted cell with that orbital filled, since r²SCAN would spread it out, and moves with the valence-band top from r²SCAN to HSE06.", "At a charge of −2, its 6 nearest O (at first 2.53 to 2.64 Å away) move about 0.2 Å outwards. At a charge of +2, one O atom nearby moves 2.1 Å, into the empty site, and then has 2 O at 1.50 Å. At a charge of −1 the defect has the localised hole. 81% of its orbital is on one O. The O's 3 bonds to Sr, of 2.40 to 2.48 Å, lengthen by between 0.06 and 0.10 Å, and its 2 bonds to Ca, of 2.44 to 2.51 Å, lengthen by between 0.14 and 0.21 Å.", "At a charge of 0 it or the atoms near it can rearrange, but the best such structure that was found misses being stable by 0.45 eV where it comes nearest: one O atom nearby moves 2.4 Å, and then has 1 O at 1.50 Å.", "These energies put the crystal 20 meV per atom above its competing phases of other formulas, which is within the functional's error, so it is taken as level with them, which narrows the chemical potentials' range or fixes them.", "At a charge of −1 the defect can capture an electron from the conduction-band bottom, which frees 3.59 eV. The atoms then move, by 2.4 amu^½ Å in mass-weighted distance, and give 0.90 eV to phonons, so the emission peaks at 2.69 eV. Of that relaxation, 0.40 eV is the correction for the cell's size, mostly for the ions' polarisation beyond it. The motion and its forces are only those within the cell. By the forces that set off that motion, the phonons' mean energy is 41 meV, and so the Huang–Rhys factor is 22. That makes the band 0.45 eV wide at half its height in the cold, and 0.56 eV at 300 K. The two states' parabolas cross 2.0 eV up, which is the classical barrier to capture without light. Any error in HSE06's gap passes into these energies. Stiff modes rule the phonons' mean energy, so the Huang–Rhys factor is a lower bound. In our tests in GaN, this method's emission peaks were 0.15 to 0.9 eV too low.", "These further numbers aren't settled. A state at a charge of +1 isn't counted, since this method can't put a further, loosely held hole on the same footing as the trapped first one. If it is counted, then by r²SCAN's own states, at +2, +1, 0, −1 and −2, without the trapped one, (+2/+1) lies 0.07 eV above the valence-band top, (+1/−2) lies 0.69 eV above the valence-band top and the metastable (0/−1) lies 1.57 eV below the conduction-band bottom.", "By this method a hole also traps itself in the perfect crystal, by 0.42 eV, so no more than the rest of its depth binds it to the defect. Whether a charge more positive than 0 is stable isn't known, since that turns on an energy that this method can't give.", "These numbers aren't settled, and are only for information. The charges that came out stable are +2, −1 and −2. With the Fermi level at the valence-band top, the formation energy came out at 3.98 eV or less at a charge of 0. A bound isn't a run's energy, but that of the next charge with a weakly bound carrier added. Counted from the valence-band top, the runs put the level (+2/−1) at 0.28 eV.", "O₂ is taken as no richer than at 1000 K and 1 bar, and all else is at 0 K. With the Fermi level less than 2.22 eV below the conduction-band bottom its energy is below zero, so it would form until it had pushed the Fermi level back.", "Only the nearest neighbours are listed, so longer bonds may be left out. HSE06 often makes so wide a gap too narrow, by a few tenths of an eV or, in the widest, by over 2 eV, so levels may lie further from one edge or both than is given, and one just inside the true gap may be missed. The edges' error also passes into the formation energies of charged states, and of those with a shallow or localised carrier."]}, "run_times": {"this_property": ["Our DFT code, r²SCAN single point (10 atoms, 48 k-points): 6 s on 4 vCPUs (AMD EPYC).", "Our DFT code, HSE06 single point with band energies (10 atoms, 45 k-points, bands at 2 k-points): 27 s on 16 vCPUs (AMD EPYC).", "Our DFT code, r²SCAN single point with band energies (10 atoms, 6×6×6 k-mesh, bands at 4 k-points): 10 s on 4 vCPUs (AMD EPYC).", "Our DFT code, r²SCAN DFPT Γ-point phonons, permittivity and Born charges with their ground state (10 atoms, 48 k-points, further k-points of its own for the field's response): 15 s on 16 vCPUs (AMD EPYC).", "pydefect, finite-size charge corrections, 38 runs: 2 to 4 s each on 4 vCPUs, summing to 95 s.", "Its runs, timed or not, include those on the perfect crystal, and any on an element, but not those behind its hull of competing phases."]}}